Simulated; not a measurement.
{"material": "amorphous Si₀.₉Zn₀.₁O₁.₉ on GaN", "family": "amorphous insulators on GaN and silicon carbide", "design": {"channel": "GaN", "host": "Si", "guest": "Zn", "share": 0.1, "nitrogen": 0}, "what": "one periodic stack of amorphous Si₀.₉Zn₀.₁O₁.₉ and GaN(0001), with two interfaces", "formula": "Ga120Zn4H18N120O89Si38", "method": "Quenched from the melt with the learned potential PET-MAD, and partly relaxed in r²SCAN with the channel's inner planes held. The barriers use this stack's line-up, HSE06 edges for the channel, and dielectric-dependent PBE0 edges for the vibrating glass. The channel is two mirrored halves, whose backs are capped with hydrogen and face each other across a gap.", "check_against_measurements": {"summary": "Barriers for holes were compared with 18 photoemission values from three groups, mostly of simple oxides on GaN. A change of insulator within one group's values was 0.63 eV off, against 1.03 eV for predicting no change, but among the metal oxides alone it was hardly better than predicting no change. Barriers for electrons failed the same check (1.6 eV off, no better than no change), and oxynitrides, the interface's own dipole and the other properties are unchecked.", "properties": {"barrier for holes": {"bar": "missed, with an error in a change of 0.63 eV, where 0.5 was allowed and predicting no change gives 1.03", "least_change_taken_as_resolved": "0.65 eV"}}, "failed": {"barrier for electrons": "an error in a change of 1.63 eV, against a bar of 0.50 and 1.60 for predicting no change"}}, "known_limit": "Against 12 measured cases on GaN and SiC, ten of this method's conduction edges were within about 0.8 eV, as often high as low. MgO's was about 3 eV too low, and that of an oxide of Al and Ti 1.5 eV too high. So a change in the barrier for electrons between insulators was no better than predicting none.", "caveats": ["By our own rule, a cell is partly crystallised if its cations' strongest Bragg peak is over half a perfect crystal's. Glassy ones have 0.15 to 0.4 of it, and some lie between.", "The hybrid's gaps of these glasses can miss those of real films by about 2 eV either way. Silica's is 9.9 eV against a measured 8.9 (Afanas'ev and Stesmans, 2000), and MgO's barriers on GaN are 2.3 eV for holes and 0.1 for electrons, against a measured 1.2 and 2.8 (Supardan and colleagues, 2019)."], "against_photoemission": "This very pair wasn't compared. In the check's SiO₂ on GaN, the barrier for holes is within 0.1 eV of the median of 2 series of measurements (whose values span 1.2 eV). This design may miss by another amount.", "quench_ps": 13.8, "partly_crystallised": false, "strongest_bragg_peak_of_the_cations": 0.186, "barriers_ev": {"electrons": 3.711, "holes": 2.037}, "r2scan_gap_at_one_k_point_ev": 1.692, "largest_force_left_ev_angstrom": 0.128, "structure_from_learned_potential": {"lattice_angstrom": [[9.567, 5.524, 0.0], [-9.567, 5.524, 0.0], [0.0, 0.0, 47.911]], "sites_fractional": [["Ga", 0.005, 0.5003, 0.5834], ["Ga", 0.1677, 0.8295, 0.5848], ["Ga", 0.0093, 0.9956, 0.5868], ["Ga", 0.1703, 0.3343, 0.5791], ["Ga", 0.3383, 0.667, 0.5846], ["Ga", 0.3479, 0.1717, 0.5869], ["Ga", 0.5071, 0.5038, 0.584], ["Ga", 0.6715, 0.8342, 0.5887], ["Ga", 0.5003, 0.9939, 0.5894], ["Ga", 0.6614, 0.3282, 0.5822], ["Ga", 0.8377, 0.6732, 0.5875], ["Ga", 0.8437, 0.1642, 0.5873], ["N", 0.1695, 0.6629, 0.5701], ["N", 0.3372, 0.0001, 0.5737], ["N", 0.1761, 0.1686, 0.5739], ["N", 0.3378, 0.5, 0.5713], ["N", 0.5042, 0.8343, 0.5728], ["N", 0.5046, 0.3373, 0.5694], ["N", 0.6724, 0.671, 0.5724], ["N", 0.8437, 0.001, 0.5733], ["N", 0.6714, 0.1637, 0.5752], ["N", 0.8333, 0.4988, 0.5747], ["N", 0.0031, 0.8294, 0.5708], ["N", 0.0028, 0.3335, 0.5707], ["Ga", 0.1675, 0.6668, 0.5305], ["Ga", 0.3341, 0.9997, 0.5324], ["Ga", 0.1677, 0.1646, 0.5314], ["Ga", 0.3352, 0.5017, 0.5304], ["Ga", 0.5014, 0.8342, 0.5322], ["Ga", 0.4997, 0.3338, 0.5299], ["Ga", 0.6683, 0.6687, 0.5319], ["Ga", 0.8345, 0.9992, 0.5325], ["Ga", 0.6668, 0.1645, 0.5322], ["Ga", 0.8335, 0.5015, 0.5317], ["Ga", 0.0002, 0.8325, 0.5312], ["Ga", 0.9989, 0.333, 0.5302], ["N", 0.0, 0.5, 0.5181], ["N", 0.1667, 0.8333, 0.5181], ["N", 0.0, 0.0, 0.5181], ["N", 0.1667, 0.3333, 0.5181], ["N", 0.3333, 0.6667, 0.5181], ["N", 0.3333, 0.1667, 0.5181], ["N", 0.5, 0.5, 0.5181], ["N", 0.6667, 0.8333, 0.5181], ["N", 0.5, 0.0, 0.5181], ["N", 0.6667, 0.3333, 0.5181], ["N", 0.8333, 0.6667, 0.5181], ["N", 0.8333, 0.1667, 0.5181], ["Ga", 0.0, 0.5, 0.4772], ["Ga", 0.1667, 0.8333, 0.4772], ["Ga", 0.0, 0.0, 0.4772], ["Ga", 0.1667, 0.3333, 0.4772], ["Ga", 0.3333, 0.6667, 0.4772], ["Ga", 0.3333, 0.1667, 0.4772], ["Ga", 0.5, 0.5, 0.4772], ["Ga", 0.6667, 0.8333, 0.4772], ["Ga", 0.5, 0.0, 0.4772], ["Ga", 0.6667, 0.3333, 0.4772], ["Ga", 0.8333, 0.6667, 0.4772], ["Ga", 0.8333, 0.1667, 0.4772], ["N", 0.1667, 0.6667, 0.4638], ["N", 0.3333, 1.0, 0.4638], ["N", 0.1667, 0.1667, 0.4638], ["N", 0.3333, 0.5, 0.4638], ["N", 0.5, 0.8333, 0.4638], ["N", 0.5, 0.3333, 0.4638], ["N", 0.6667, 0.6667, 0.4638], ["N", 0.8333, 1.0, 0.4638], ["N", 0.6667, 0.1667, 0.4638], ["N", 0.8333, 0.5, 0.4638], ["N", 0.0, 0.8333, 0.4638], ["N", 1.0, 0.3333, 0.4638], ["Ga", 0.1667, 0.6667, 0.423], ["Ga", 0.3333, 1.0, 0.423], ["Ga", 0.1667, 0.1667, 0.423], ["Ga", 0.3333, 0.5, 0.423], ["Ga", 0.5, 0.8333, 0.423], ["Ga", 0.5, 0.3333, 0.423], ["Ga", 0.6667, 0.6667, 0.423], ["Ga", 0.8333, 1.0, 0.423], ["Ga", 0.6667, 0.1667, 0.423], ["Ga", 0.8333, 0.5, 0.423], ["Ga", 0.0, 0.8333, 0.423], ["Ga", 1.0, 0.3333, 0.423], ["N", 0.0, 0.5, 0.4096], ["N", 0.1667, 0.8333, 0.4096], ["N", 0.0, 0.0, 0.4096], ["N", 0.1667, 0.3333, 0.4096], ["N", 0.3333, 0.6667, 0.4096], ["N", 0.3333, 0.1667, 0.4096], ["N", 0.5, 0.5, 0.4096], ["N", 0.6667, 0.8333, 0.4096], ["N", 0.5, 0.0, 0.4096], ["N", 0.6667, 0.3333, 0.4096], ["N", 0.8333, 0.6667, 0.4096], ["N", 0.8333, 0.1667, 0.4096], ["Ga", 0.0, 0.5, 0.3688], ["Ga", 0.1667, 0.8333, 0.3688], ["Ga", 0.0, 0.0, 0.3688], ["Ga", 0.1667, 0.3333, 0.3688], ["Ga", 0.3333, 0.6667, 0.3688], ["Ga", 0.3333, 0.1667, 0.3688], ["Ga", 0.5, 0.5, 0.3688], ["Ga", 0.6667, 0.8333, 0.3688], ["Ga", 0.5, 0.0, 0.3688], ["Ga", 0.6667, 0.3333, 0.3688], ["Ga", 0.8333, 0.6667, 0.3688], ["Ga", 0.8333, 0.1667, 0.3688], ["N", 0.1667, 0.6667, 0.3554], ["N", 0.3333, 1.0, 0.3554], ["N", 0.1667, 0.1667, 0.3554], ["N", 0.3333, 0.5, 0.3554], ["N", 0.5, 0.8333, 0.3554], ["N", 0.5, 0.3333, 0.3554], ["N", 0.6667, 0.6667, 0.3554], ["N", 0.8333, 1.0, 0.3554], ["N", 0.6667, 0.1667, 0.3554], ["N", 0.8333, 0.5, 0.3554], ["N", 0.0, 0.8333, 0.3554], ["N", 1.0, 0.3333, 0.3554], ["H", 0.3333, 1.0, 0.3341], ["H", 0.1667, 0.1667, 0.3341], ["H", 0.3333, 0.5, 0.3341], ["H", 0.5, 0.8333, 0.3341], ["H", 0.6667, 0.6667, 0.3341], ["H", 0.6667, 0.1667, 0.3341], ["H", 0.8333, 0.5, 0.3341], ["H", 0.0, 0.8333, 0.3341], ["H", 1.0, 0.3333, 0.3341], ["Ga", 0.9977, 0.5004, 0.0027], ["Ga", 0.163, 0.8319, 0.9995], ["Ga", 0.9986, 0.0038, 1.0], ["Ga", 0.1635, 0.3324, 0.9987], ["Ga", 0.3385, 0.6712, 0.9982], ["Ga", 0.331, 0.1641, 0.0007], ["Ga", 0.4953, 0.4928, 0.9986], ["Ga", 0.6625, 0.8345, 0.9993], ["Ga", 0.4976, 0.9983, 0.0019], ["Ga", 0.6663, 0.3317, 0.0041], ["Ga", 0.8299, 0.6654, 0.9992], ["Ga", 0.8283, 0.1674, 0.001], ["N", 0.1671, 0.6669, 0.0124], ["N", 0.3272, 0.9966, 0.0134], ["N", 0.1662, 0.1681, 0.0135], ["N", 0.3303, 0.499, 0.0117], ["N", 0.4985, 0.8319, 0.0153], ["N", 0.4974, 0.3292, 0.0143], ["N", 0.6624, 0.6642, 0.0114], ["N", 0.832, 0.0021, 0.0128], ["N", 0.6646, 0.1626, 0.0155], ["N", 0.8332, 0.5036, 0.0151], ["N", 0.9966, 0.8353, 0.0127], ["N", 0.9968, 0.3331, 0.0136], ["Ga", 0.1682, 0.6676, 0.0538], ["Ga", 0.3325, 0.9995, 0.0542], ["Ga", 0.1666, 0.1671, 0.054], ["Ga", 0.333, 0.5003, 0.0531], ["Ga", 0.4999, 0.8327, 0.0546], ["Ga", 0.4991, 0.333, 0.0546], ["Ga", 0.6659, 0.6663, 0.0531], ["Ga", 0.8328, 0.9999, 0.0539], ["Ga", 0.6666, 0.1653, 0.0553], ["Ga", 0.8337, 0.5013, 0.0551], ["Ga", 0.9996, 0.8337, 0.0537], ["Ga", 0.9999, 0.333, 0.0544], ["N", 0.0, 0.5, 0.0676], ["N", 0.1667, 0.8333, 0.0676], ["N", 0.0, 0.0, 0.0676], ["N", 0.1667, 0.3333, 0.0676], ["N", 0.3333, 0.6667, 0.0676], ["N", 0.3333, 0.1667, 0.0676], ["N", 0.5, 0.5, 0.0676], ["N", 0.6667, 0.8333, 0.0676], ["N", 0.5, 0.0, 0.0676], ["N", 0.6667, 0.3333, 0.0676], ["N", 0.8333, 0.6667, 0.0676], ["N", 0.8333, 0.1667, 0.0676], ["Ga", 0.0, 0.5, 0.1084], ["Ga", 0.1667, 0.8333, 0.1084], ["Ga", 0.0, 0.0, 0.1084], ["Ga", 0.1667, 0.3333, 0.1084], ["Ga", 0.3333, 0.6667, 0.1084], ["Ga", 0.3333, 0.1667, 0.1084], ["Ga", 0.5, 0.5, 0.1084], ["Ga", 0.6667, 0.8333, 0.1084], ["Ga", 0.5, 0.0, 0.1084], ["Ga", 0.6667, 0.3333, 0.1084], ["Ga", 0.8333, 0.6667, 0.1084], ["Ga", 0.8333, 0.1667, 0.1084], ["N", 0.1667, 0.6667, 0.1218], ["N", 0.3333, 1.0, 0.1218], ["N", 0.1667, 0.1667, 0.1218], ["N", 0.3333, 0.5, 0.1218], ["N", 0.5, 0.8333, 0.1218], ["N", 0.5, 0.3333, 0.1218], ["N", 0.6667, 0.6667, 0.1218], ["N", 0.8333, 1.0, 0.1218], ["N", 0.6667, 0.1667, 0.1218], ["N", 0.8333, 0.5, 0.1218], ["N", 0.0, 0.8333, 0.1218], ["N", 1.0, 0.3333, 0.1218], ["Ga", 0.1667, 0.6667, 0.1626], ["Ga", 0.3333, 1.0, 0.1626], ["Ga", 0.1667, 0.1667, 0.1626], ["Ga", 0.3333, 0.5, 0.1626], ["Ga", 0.5, 0.8333, 0.1626], ["Ga", 0.5, 0.3333, 0.1626], ["Ga", 0.6667, 0.6667, 0.1626], ["Ga", 0.8333, 1.0, 0.1626], ["Ga", 0.6667, 0.1667, 0.1626], ["Ga", 0.8333, 0.5, 0.1626], ["Ga", 0.0, 0.8333, 0.1626], ["Ga", 1.0, 0.3333, 0.1626], ["N", 0.0, 0.5, 0.176], ["N", 0.1667, 0.8333, 0.176], ["N", 0.0, 0.0, 0.176], ["N", 0.1667, 0.3333, 0.176], ["N", 0.3333, 0.6667, 0.176], ["N", 0.3333, 0.1667, 0.176], ["N", 0.5, 0.5, 0.176], ["N", 0.6667, 0.8333, 0.176], ["N", 0.5, 0.0, 0.176], ["N", 0.6667, 0.3333, 0.176], ["N", 0.8333, 0.6667, 0.176], ["N", 0.8333, 0.1667, 0.176], ["Ga", 0.0, 0.5, 0.2168], ["Ga", 0.1667, 0.8333, 0.2168], ["Ga", 0.0, 0.0, 0.2168], ["Ga", 0.1667, 0.3333, 0.2168], ["Ga", 0.3333, 0.6667, 0.2168], ["Ga", 0.3333, 0.1667, 0.2168], ["Ga", 0.5, 0.5, 0.2168], ["Ga", 0.6667, 0.8333, 0.2168], ["Ga", 0.5, 0.0, 0.2168], ["Ga", 0.6667, 0.3333, 0.2168], ["Ga", 0.8333, 0.6667, 0.2168], ["Ga", 0.8333, 0.1667, 0.2168], ["N", 0.1667, 0.6667, 0.2302], ["N", 0.3333, 1.0, 0.2302], ["N", 0.1667, 0.1667, 0.2302], ["N", 0.3333, 0.5, 0.2302], ["N", 0.5, 0.8333, 0.2302], ["N", 0.5, 0.3333, 0.2302], ["N", 0.6667, 0.6667, 0.2302], ["N", 0.8333, 1.0, 0.2302], ["N", 0.6667, 0.1667, 0.2302], ["N", 0.8333, 0.5, 0.2302], ["N", 0.0, 0.8333, 0.2302], ["N", 1.0, 0.3333, 0.2302], ["H", 0.3333, 1.0, 0.2515], ["H", 0.1667, 0.1667, 0.2515], ["H", 0.3333, 0.5, 0.2515], ["H", 0.5, 0.8333, 0.2515], ["H", 0.6667, 0.6667, 0.2515], ["H", 0.6667, 0.1667, 0.2515], ["H", 0.8333, 0.5, 0.2515], ["H", 0.0, 0.8333, 0.2515], ["H", 1.0, 0.3333, 0.2515], ["O", 0.6183, 0.406, 0.659], ["O", 0.7959, 0.3763, 0.9195], ["Zn", 0.9899, 0.0389, 0.8835], ["Si", 0.9997, 0.9982, 0.6906], ["O", 0.195, 0.3235, 0.7973], ["O", 0.7525, 0.3585, 0.7005], ["O", 0.4077, 0.0993, 0.7486], ["O", 0.9422, 0.9556, 0.848], ["Si", 0.5713, 0.816, 0.8526], ["O", 0.3823, 0.7363, 0.7167], ["O", 0.0037, 0.6456, 0.9162], ["O", 0.7367, 0.7381, 0.8144], ["Si", 0.9432, 0.6392, 0.8469], ["O", 0.3746, 0.7107, 0.9612], ["Si", 0.8749, 0.8027, 0.8354], ["O", 0.9667, 0.8957, 0.7161], ["O", 0.6113, 0.3632, 0.7445], ["O", 0.4952, 0.9881, 0.9646], ["O", 0.7364, 0.2145, 0.7474], ["O", 0.657, 0.2983, 0.8755], ["O", 0.8433, 0.6913, 0.862], ["O", 0.1242, 0.3069, 0.9614], ["O", 0.0456, 0.8019, 0.6667], ["O", 0.3609, 0.2373, 0.8149], ["O", 0.1469, 0.0009, 0.8995], ["Si", 0.5852, 0.5755, 0.877], ["O", 0.9024, 0.9127, 0.6628], ["Si", 0.1751, 0.7947, 0.6798], ["O", 0.5245, 0.8934, 0.9183], ["O", 0.4796, 0.5013, 0.7959], ["O", 0.4755, 0.4372, 0.9623], ["Si", 0.3041, 0.0701, 0.8159], ["O", 0.6988, 0.3157, 0.9681], ["O", 0.6526, 0.8645, 0.9623], ["O", 0.1738, 0.6561, 0.6671], ["O", 0.265, 0.7582, 0.9057], ["O", 0.8575, 0.7086, 0.625], ["O", 0.8924, 0.4795, 0.7459], ["Si", 0.9423, 0.3357, 0.6422], ["Si", 0.9734, 0.8434, 0.6417], ["O", 0.6622, 0.5198, 0.8985], ["Si", 0.5404, 0.8526, 0.7086], ["O", 0.072, 0.9726, 0.6209], ["O", 0.4952, 0.6986, 0.8284], ["Si", 0.1164, 0.6453, 0.8942], ["O", 0.6949, 0.9611, 0.8398], ["O", 0.3186, 0.9315, 0.6709], ["O", 0.1535, 0.7642, 0.6203], ["Si", 0.4139, 0.8842, 0.8955], ["O", 0.9739, 0.5014, 0.9613], ["Si", 0.5742, 0.613, 0.8194], ["O", 0.2485, 0.006, 0.8466], ["O", 0.0247, 0.3526, 0.6706], ["Si", 0.2566, 0.7362, 0.7344], ["O", 0.6535, 0.8016, 0.7031], ["Si", 0.9879, 0.6592, 0.9491], ["O", 0.3469, 0.3164, 0.6586], ["O", 0.2885, 0.2952, 0.9223], ["Si", 0.7479, 0.0885, 0.8175], ["Si", 0.0624, 0.3723, 0.868], ["O", 0.665, 0.0339, 0.7884], ["O", 0.2027, 0.9951, 0.7883], ["Si", 0.4759, 0.9952, 0.6596], ["O", 0.3054, 0.8393, 0.761], ["Si", 0.83, 0.3446, 0.9503], ["O", 0.6808, 0.8702, 0.6245], ["Si", 0.283, 0.2461, 0.6882], ["O", 0.9252, 0.2119, 0.6223], ["Si", 0.7112, 0.0617, 0.7557], ["O", 0.5789, 0.5202, 0.8453], ["O", 0.8375, 0.0337, 0.7526], ["Si", 0.0535, 0.3204, 0.8068], ["Si", 0.4827, 0.3629, 0.6394], ["O", 0.2081, 0.3265, 0.7016], ["Si", 0.6576, 0.3722, 0.9048], ["O", 0.9755, 0.7454, 0.8205], ["O", 0.4551, 0.2301, 0.6195], ["O", 0.1234, 0.8071, 0.9603], ["O", 0.4572, 0.8484, 0.866], ["O", 0.1675, 0.5836, 0.7474], ["Si", 0.0458, 0.2839, 0.6991], ["O", 0.8501, 0.6531, 0.9611], ["O", 0.0057, 0.3385, 0.7264], ["Si", 0.7797, 0.3137, 0.8549], ["O", 0.9508, 0.1157, 0.6955], ["O", 0.5219, 0.2854, 0.9243], ["Si", 0.7454, 0.3525, 0.7344], ["O", 0.8641, 0.2135, 0.958], ["O", 0.3572, 0.302, 0.7608], ["O", 0.1651, 0.0846, 0.6831], ["O", 0.3496, 0.2286, 0.8754], ["O", 0.0949, 0.4149, 0.8353], ["O", 0.9184, 0.1681, 0.8137], ["Si", 0.9975, 0.172, 0.9464], ["Si", 0.2839, 0.0604, 0.8788], ["Zn", 0.1512, 0.0008, 0.9403], ["O", 0.8628, 0.4722, 0.8425], ["O", 0.5855, 0.9604, 0.7342], ["O", 0.711, 0.2036, 0.83], ["O", 0.6294, 0.7423, 0.8753], ["Si", 0.3479, 0.3421, 0.7928], ["O", 0.5578, 0.1515, 0.6719], ["Si", 0.3338, 0.9854, 0.7733], ["O", 0.4186, 0.4942, 0.886], ["Si", 0.5101, 0.8602, 0.9517], ["O", 0.9683, 0.1341, 0.9146], ["O", 0.0334, 0.4884, 0.624], ["Zn", 0.8095, 0.8853, 0.7312], ["Si", 0.4079, 0.3012, 0.9431], ["O", 0.4218, 0.034, 0.8031], ["O", 0.0081, 0.3875, 0.7819], ["O", 0.3075, 0.636, 0.6219], ["O", 0.1121, 0.4978, 0.8904], ["Si", 0.1772, 0.6445, 0.6338], ["O", 0.0009, 0.0341, 0.9611], ["O", 0.4048, 0.2612, 0.7088], ["Si", 0.4448, 0.2567, 0.7409], ["O", 0.0855, 0.6867, 0.864], ["O", 0.7936, 0.3247, 0.6473], ["Si", 0.6798, 0.3106, 0.6705], ["O", 0.167, 0.7756, 0.7132], ["Zn", 0.6919, 0.8431, 0.6616], ["Si", 0.0187, 0.4462, 0.7507], ["O", 0.4887, 0.9847, 0.6269], ["O", 0.3176, 0.1539, 0.9614], ["O", 0.5442, 0.9137, 0.6769], ["O", 0.3944, 0.0198, 0.8919], ["O", 0.1507, 0.2933, 0.8758], ["O", 0.5101, 0.4963, 0.6214], ["Si", 0.3025, 0.3322, 0.8894], ["O", 0.8929, 0.2809, 0.8705]]}, "structure_after_r2scan": {"lattice_angstrom": [[9.567, 5.524, 0.0], [-9.567, 5.524, 0.0], [0.0, 0.0, 47.911]], "sites_fractional": [["Ga", 0.0055, 0.5011, 0.5835], ["Ga", 0.1665, 0.8293, 0.5845], ["Ga", 0.0067, 0.9964, 0.5864], ["Ga", 0.1712, 0.3351, 0.5789], ["Ga", 0.3371, 0.667, 0.5854], ["Ga", 0.3428, 0.1698, 0.5876], ["Ga", 0.5067, 0.5038, 0.5845], ["Ga", 0.6676, 0.8326, 0.5891], ["Ga", 0.4976, 0.994, 0.589], ["Ga", 0.6667, 0.3315, 0.581], ["Ga", 0.837, 0.6747, 0.5874], ["Ga", 0.8394, 0.1651, 0.5873], ["N", 0.1692, 0.663, 0.5701], ["N", 0.3352, 0.0005, 0.5735], ["N", 0.1737, 0.1681, 0.5732], ["N", 0.3379, 0.5013, 0.5712], ["N", 0.5016, 0.8342, 0.5727], ["N", 0.5044, 0.3352, 0.5706], ["N", 0.6713, 0.6703, 0.5723], ["N", 0.8397, 0.0008, 0.5738], ["N", 0.6689, 0.1637, 0.5743], ["N", 0.8355, 0.5015, 0.5742], ["N", 0.0025, 0.8309, 0.5708], ["N", 0.0022, 0.333, 0.5712], ["Ga", 0.1678, 0.6669, 0.5306], ["Ga", 0.334, 0.9999, 0.5325], ["Ga", 0.1674, 0.1645, 0.5314], ["Ga", 0.3353, 0.5023, 0.5306], ["Ga", 0.5008, 0.8338, 0.5324], ["Ga", 0.4993, 0.3336, 0.5306], ["Ga", 0.668, 0.6686, 0.5321], ["Ga", 0.8337, 0.9989, 0.5328], ["Ga", 0.6662, 0.164, 0.532], ["Ga", 0.8343, 0.5024, 0.5316], ["Ga", 0.0001, 0.8327, 0.5312], ["Ga", 0.9989, 0.3329, 0.5305], ["N", 0.0, 0.5, 0.5181], ["N", 0.1667, 0.8333, 0.5181], ["N", 0.0, 0.0, 0.5181], ["N", 0.1667, 0.3333, 0.5181], ["N", 0.3333, 0.6667, 0.5181], ["N", 0.3333, 0.1667, 0.5181], ["N", 0.5, 0.5, 0.5181], ["N", 0.6667, 0.8333, 0.5181], ["N", 0.5, 0.0, 0.5181], ["N", 0.6667, 0.3333, 0.5181], ["N", 0.8333, 0.6667, 0.5181], ["N", 0.8333, 0.1667, 0.5181], ["Ga", 0.0, 0.5, 0.4772], ["Ga", 0.1667, 0.8333, 0.4772], ["Ga", 0.0, 0.0, 0.4772], ["Ga", 0.1667, 0.3333, 0.4772], ["Ga", 0.3333, 0.6667, 0.4772], ["Ga", 0.3333, 0.1667, 0.4772], ["Ga", 0.5, 0.5, 0.4772], ["Ga", 0.6667, 0.8333, 0.4772], ["Ga", 0.5, 0.0, 0.4772], ["Ga", 0.6667, 0.3333, 0.4772], ["Ga", 0.8333, 0.6667, 0.4772], ["Ga", 0.8333, 0.1667, 0.4772], ["N", 0.1667, 0.6667, 0.4638], ["N", 0.3333, 1.0, 0.4638], ["N", 0.1667, 0.1667, 0.4638], ["N", 0.3333, 0.5, 0.4638], ["N", 0.5, 0.8333, 0.4638], ["N", 0.5, 0.3333, 0.4638], ["N", 0.6667, 0.6667, 0.4638], ["N", 0.8333, 1.0, 0.4638], ["N", 0.6667, 0.1667, 0.4638], ["N", 0.8333, 0.5, 0.4638], ["N", 0.0, 0.8333, 0.4638], ["N", 1.0, 0.3333, 0.4638], ["Ga", 0.1667, 0.6667, 0.423], ["Ga", 0.3333, 1.0, 0.423], ["Ga", 0.1667, 0.1667, 0.423], ["Ga", 0.3333, 0.5, 0.423], ["Ga", 0.5, 0.8333, 0.423], ["Ga", 0.5, 0.3333, 0.423], ["Ga", 0.6667, 0.6667, 0.423], ["Ga", 0.8333, 1.0, 0.423], ["Ga", 0.6667, 0.1667, 0.423], ["Ga", 0.8333, 0.5, 0.423], ["Ga", 0.0, 0.8333, 0.423], ["Ga", 1.0, 0.3333, 0.423], ["N", 0.0, 0.5, 0.4096], ["N", 0.1667, 0.8333, 0.4096], ["N", 0.0, 0.0, 0.4096], ["N", 0.1667, 0.3333, 0.4096], ["N", 0.3333, 0.6667, 0.4096], ["N", 0.3333, 0.1667, 0.4096], ["N", 0.5, 0.5, 0.4096], ["N", 0.6667, 0.8333, 0.4096], ["N", 0.5, 0.0, 0.4096], ["N", 0.6667, 0.3333, 0.4096], ["N", 0.8333, 0.6667, 0.4096], ["N", 0.8333, 0.1667, 0.4096], ["Ga", 0.0, 0.5, 0.3688], ["Ga", 0.1667, 0.8333, 0.3688], ["Ga", 0.0, 0.0, 0.3688], ["Ga", 0.1667, 0.3333, 0.3688], ["Ga", 0.3333, 0.6667, 0.3688], ["Ga", 0.3333, 0.1667, 0.3688], ["Ga", 0.5, 0.5, 0.3688], ["Ga", 0.6667, 0.8333, 0.3688], ["Ga", 0.5, 0.0, 0.3688], ["Ga", 0.6667, 0.3333, 0.3688], ["Ga", 0.8333, 0.6667, 0.3688], ["Ga", 0.8333, 0.1667, 0.3688], ["N", 0.1667, 0.6667, 0.3554], ["N", 0.3333, 1.0, 0.3554], ["N", 0.1667, 0.1667, 0.3554], ["N", 0.3333, 0.5, 0.3554], ["N", 0.5, 0.8333, 0.3554], ["N", 0.5, 0.3333, 0.3554], ["N", 0.6667, 0.6667, 0.3554], ["N", 0.8333, 1.0, 0.3554], ["N", 0.6667, 0.1667, 0.3554], ["N", 0.8333, 0.5, 0.3554], ["N", 0.0, 0.8333, 0.3554], ["N", 1.0, 0.3333, 0.3554], ["H", 0.3333, 1.0, 0.3341], ["H", 0.1667, 0.1667, 0.3341], ["H", 0.3333, 0.5, 0.3341], ["H", 0.5, 0.8333, 0.3341], ["H", 0.6667, 0.6667, 0.3341], ["H", 0.6667, 0.1667, 0.3341], ["H", 0.8333, 0.5, 0.3341], ["H", 0.0, 0.8333, 0.3341], ["H", 1.0, 0.3333, 0.3341], ["Ga", 0.9962, 0.501, 0.0023], ["Ga", 0.1617, 0.8332, 0.9995], ["Ga", 0.9974, 0.0047, 0.9997], ["Ga", 0.162, 0.3326, 0.9985], ["Ga", 0.3373, 0.6721, 0.9981], ["Ga", 0.3298, 0.1653, 0.0003], ["Ga", 0.4937, 0.4938, 0.9986], ["Ga", 0.6612, 0.8356, 0.9989], ["Ga", 0.4968, 0.9994, 0.0019], ["Ga", 0.6653, 0.3327, 0.0041], ["Ga", 0.8288, 0.6664, 0.9993], ["Ga", 0.8273, 0.1687, 0.0006], ["N", 0.1657, 0.6679, 0.0121], ["N", 0.3263, 0.9978, 0.0132], ["N", 0.1652, 0.1689, 0.0134], ["N", 0.3288, 0.4998, 0.0117], ["N", 0.4976, 0.8327, 0.0152], ["N", 0.4963, 0.33, 0.0141], ["N", 0.6612, 0.6653, 0.0113], ["N", 0.8307, 0.0031, 0.0126], ["N", 0.6642, 0.1638, 0.0154], ["N", 0.8328, 0.5046, 0.015], ["N", 0.9957, 0.8364, 0.0127], ["N", 0.9958, 0.3342, 0.0134], ["Ga", 0.168, 0.6676, 0.0537], ["Ga", 0.3323, 0.9997, 0.0541], ["Ga", 0.1665, 0.1672, 0.0539], ["Ga", 0.3327, 0.5003, 0.053], ["Ga", 0.4998, 0.8328, 0.0546], ["Ga", 0.4988, 0.3329, 0.0545], ["Ga", 0.6657, 0.6664, 0.0531], ["Ga", 0.8326, 0.0001, 0.0538], ["Ga", 0.6666, 0.1654, 0.0552], ["Ga", 0.8337, 0.5015, 0.055], ["Ga", 0.9994, 0.8339, 0.0537], ["Ga", 0.9998, 0.3331, 0.0543], ["N", 0.0, 0.5, 0.0676], ["N", 0.1667, 0.8333, 0.0676], ["N", 0.0, 0.0, 0.0676], ["N", 0.1667, 0.3333, 0.0676], ["N", 0.3333, 0.6667, 0.0676], ["N", 0.3333, 0.1667, 0.0676], ["N", 0.5, 0.5, 0.0676], ["N", 0.6667, 0.8333, 0.0676], ["N", 0.5, 0.0, 0.0676], ["N", 0.6667, 0.3333, 0.0676], ["N", 0.8333, 0.6667, 0.0676], ["N", 0.8333, 0.1667, 0.0676], ["Ga", 0.0, 0.5, 0.1084], ["Ga", 0.1667, 0.8333, 0.1084], ["Ga", 0.0, 0.0, 0.1084], ["Ga", 0.1667, 0.3333, 0.1084], ["Ga", 0.3333, 0.6667, 0.1084], ["Ga", 0.3333, 0.1667, 0.1084], ["Ga", 0.5, 0.5, 0.1084], ["Ga", 0.6667, 0.8333, 0.1084], ["Ga", 0.5, 0.0, 0.1084], ["Ga", 0.6667, 0.3333, 0.1084], ["Ga", 0.8333, 0.6667, 0.1084], ["Ga", 0.8333, 0.1667, 0.1084], ["N", 0.1667, 0.6667, 0.1218], ["N", 0.3333, 1.0, 0.1218], ["N", 0.1667, 0.1667, 0.1218], ["N", 0.3333, 0.5, 0.1218], ["N", 0.5, 0.8333, 0.1218], ["N", 0.5, 0.3333, 0.1218], ["N", 0.6667, 0.6667, 0.1218], ["N", 0.8333, 1.0, 0.1218], ["N", 0.6667, 0.1667, 0.1218], ["N", 0.8333, 0.5, 0.1218], ["N", 0.0, 0.8333, 0.1218], ["N", 1.0, 0.3333, 0.1218], ["Ga", 0.1667, 0.6667, 0.1626], ["Ga", 0.3333, 1.0, 0.1626], ["Ga", 0.1667, 0.1667, 0.1626], ["Ga", 0.3333, 0.5, 0.1626], ["Ga", 0.5, 0.8333, 0.1626], ["Ga", 0.5, 0.3333, 0.1626], ["Ga", 0.6667, 0.6667, 0.1626], ["Ga", 0.8333, 1.0, 0.1626], ["Ga", 0.6667, 0.1667, 0.1626], ["Ga", 0.8333, 0.5, 0.1626], ["Ga", 0.0, 0.8333, 0.1626], ["Ga", 1.0, 0.3333, 0.1626], ["N", 0.0, 0.5, 0.176], ["N", 0.1667, 0.8333, 0.176], ["N", 0.0, 0.0, 0.176], ["N", 0.1667, 0.3333, 0.176], ["N", 0.3333, 0.6667, 0.176], ["N", 0.3333, 0.1667, 0.176], ["N", 0.5, 0.5, 0.176], ["N", 0.6667, 0.8333, 0.176], ["N", 0.5, 0.0, 0.176], ["N", 0.6667, 0.3333, 0.176], ["N", 0.8333, 0.6667, 0.176], ["N", 0.8333, 0.1667, 0.176], ["Ga", 0.0, 0.5, 0.2168], ["Ga", 0.1667, 0.8333, 0.2168], ["Ga", 0.0, 0.0, 0.2168], ["Ga", 0.1667, 0.3333, 0.2168], ["Ga", 0.3333, 0.6667, 0.2168], ["Ga", 0.3333, 0.1667, 0.2168], ["Ga", 0.5, 0.5, 0.2168], ["Ga", 0.6667, 0.8333, 0.2168], ["Ga", 0.5, 0.0, 0.2168], ["Ga", 0.6667, 0.3333, 0.2168], ["Ga", 0.8333, 0.6667, 0.2168], ["Ga", 0.8333, 0.1667, 0.2168], ["N", 0.1667, 0.6667, 0.2302], ["N", 0.3333, 1.0, 0.2302], ["N", 0.1667, 0.1667, 0.2302], ["N", 0.3333, 0.5, 0.2302], ["N", 0.5, 0.8333, 0.2302], ["N", 0.5, 0.3333, 0.2302], ["N", 0.6667, 0.6667, 0.2302], ["N", 0.8333, 1.0, 0.2302], ["N", 0.6667, 0.1667, 0.2302], ["N", 0.8333, 0.5, 0.2302], ["N", 0.0, 0.8333, 0.2302], ["N", 1.0, 0.3333, 0.2302], ["H", 0.3333, 1.0, 0.2515], ["H", 0.1667, 0.1667, 0.2515], ["H", 0.3333, 0.5, 0.2515], ["H", 0.5, 0.8333, 0.2515], ["H", 0.6667, 0.6667, 0.2515], ["H", 0.6667, 0.1667, 0.2515], ["H", 0.8333, 0.5, 0.2515], ["H", 0.0, 0.8333, 0.2515], ["H", 1.0, 0.3333, 0.2515], ["O", 0.5785, 0.3964, 0.6622], ["O", 0.7912, 0.382, 0.9194], ["Zn", 0.9835, 0.0372, 0.8831], ["Si", 0.9759, 0.0018, 0.6904], ["O", 0.1853, 0.3395, 0.7968], ["O", 0.7353, 0.3605, 0.7007], ["O", 0.3755, 0.0981, 0.7461], ["O", 0.9384, 0.9584, 0.8473], ["Si", 0.5665, 0.8203, 0.8525], ["O", 0.3619, 0.7354, 0.7174], ["O", 0.9987, 0.6503, 0.9159], ["O", 0.73, 0.7414, 0.8142], ["Si", 0.9363, 0.6413, 0.8465], ["O", 0.3703, 0.7138, 0.9611], ["Si", 0.8692, 0.8048, 0.8348], ["O", 0.9472, 0.9004, 0.7158], ["O", 0.5846, 0.3618, 0.743], ["O", 0.4957, 0.9916, 0.9646], ["O", 0.7055, 0.2112, 0.7479], ["O", 0.6494, 0.3001, 0.8757], ["O", 0.8383, 0.6954, 0.8618], ["O", 0.12, 0.3053, 0.9613], ["O", 0.0322, 0.8062, 0.6664], ["O", 0.3429, 0.2439, 0.8146], ["O", 0.1433, 0.0033, 0.899], ["Si", 0.5779, 0.5785, 0.8768], ["O", 0.8808, 0.9108, 0.6627], ["Si", 0.1634, 0.8018, 0.6793], ["O", 0.5187, 0.8957, 0.9181], ["O", 0.4716, 0.5069, 0.7955], ["O", 0.4685, 0.4375, 0.9624], ["Si", 0.2929, 0.0783, 0.8152], ["O", 0.6976, 0.3189, 0.9681], ["O", 0.648, 0.8635, 0.962], ["O", 0.1618, 0.6611, 0.6673], ["O", 0.2593, 0.7638, 0.9053], ["O", 0.847, 0.7105, 0.6246], ["O", 0.8635, 0.4782, 0.7474], ["Si", 0.9149, 0.3422, 0.6427], ["Si", 0.9571, 0.8464, 0.642], ["O", 0.6552, 0.5228, 0.8982], ["Si", 0.5202, 0.8492, 0.709], ["O", 0.0552, 0.9764, 0.6216], ["O", 0.4894, 0.7032, 0.8283], ["Si", 0.111, 0.6498, 0.8937], ["O", 0.6909, 0.9654, 0.84], ["O", 0.3057, 0.9373, 0.6691], ["O", 0.1433, 0.7638, 0.6199], ["Si", 0.4091, 0.8887, 0.8952], ["O", 0.9718, 0.5038, 0.9609], ["Si", 0.5674, 0.6171, 0.8192], ["O", 0.2452, 0.0123, 0.846], ["O", 0.9883, 0.3534, 0.6719], ["Si", 0.2368, 0.7399, 0.7344], ["O", 0.6321, 0.7967, 0.7035], ["Si", 0.9845, 0.6608, 0.9488], ["O", 0.3158, 0.3321, 0.6588], ["O", 0.2832, 0.299, 0.922], ["Si", 0.7401, 0.0916, 0.8174], ["Si", 0.0544, 0.3761, 0.8681], ["O", 0.6535, 0.0338, 0.7888], ["O", 0.1849, 0.9984, 0.7886], ["Si", 0.4647, 0.9962, 0.6591], ["O", 0.2859, 0.8422, 0.7612], ["Si", 0.8268, 0.3469, 0.9498], ["O", 0.649, 0.8433, 0.625], ["Si", 0.2534, 0.2546, 0.688], ["O", 0.8879, 0.2124, 0.6237], ["Si", 0.6929, 0.0629, 0.7558], ["O", 0.5721, 0.5239, 0.845], ["O", 0.8229, 0.0413, 0.7517], ["Si", 0.0415, 0.3292, 0.8068], ["Si", 0.4505, 0.3591, 0.6408], ["O", 0.1755, 0.3298, 0.7022], ["Si", 0.6514, 0.3757, 0.9047], ["O", 0.9674, 0.7453, 0.8199], ["O", 0.4124, 0.2192, 0.6227], ["O", 0.1199, 0.8103, 0.9601], ["O", 0.452, 0.8521, 0.8658], ["O", 0.1399, 0.5863, 0.7462], ["Si", 0.0124, 0.2834, 0.6999], ["O", 0.8473, 0.6541, 0.9612], ["O", 0.9726, 0.336, 0.7275], ["Si", 0.772, 0.3159, 0.855], ["O", 0.9218, 0.1156, 0.6948], ["O", 0.5166, 0.2881, 0.9244], ["Si", 0.7202, 0.351, 0.7346], ["O", 0.8613, 0.2157, 0.9574], ["O", 0.3371, 0.307, 0.7605], ["O", 0.1399, 0.0924, 0.6821], ["O", 0.3443, 0.2333, 0.8753], ["O", 0.0836, 0.4215, 0.8356], ["O", 0.9106, 0.1736, 0.8132], ["Si", 0.9937, 0.1709, 0.9462], ["Si", 0.2804, 0.0652, 0.8782], ["Zn", 0.1472, 0.9967, 0.9398], ["O", 0.8541, 0.4742, 0.8427], ["O", 0.5676, 0.9577, 0.7346], ["O", 0.7026, 0.2057, 0.8302], ["O", 0.6238, 0.7457, 0.8751], ["Si", 0.3348, 0.3506, 0.7924], ["O", 0.5542, 0.1514, 0.6714], ["Si", 0.3134, 0.9905, 0.7721], ["O", 0.4116, 0.4984, 0.8857], ["Si", 0.5068, 0.8619, 0.9514], ["O", 0.9648, 0.1328, 0.9144], ["O", 0.0227, 0.4897, 0.6243], ["Zn", 0.7885, 0.8866, 0.7313], ["Si", 0.4012, 0.3027, 0.9429], ["O", 0.412, 0.0497, 0.8005], ["O", 0.9903, 0.3953, 0.7827], ["O", 0.2955, 0.6346, 0.6223], ["O", 0.1044, 0.5009, 0.8909], ["Si", 0.1668, 0.6458, 0.6342], ["O", 0.9968, 0.0332, 0.9609], ["O", 0.3763, 0.2673, 0.7078], ["Si", 0.418, 0.2583, 0.7396], ["O", 0.0793, 0.6896, 0.8635], ["O", 0.7746, 0.3521, 0.6459], ["Si", 0.6596, 0.3159, 0.6709], ["O", 0.1557, 0.7874, 0.7127], ["Zn", 0.6692, 0.8334, 0.6623], ["Si", 0.9929, 0.4491, 0.7514], ["O", 0.4835, 0.9888, 0.6264], ["O", 0.3122, 0.1549, 0.961], ["O", 0.5227, 0.9074, 0.677], ["O", 0.3915, 0.0254, 0.8914], ["O", 0.1445, 0.2985, 0.8755], ["O", 0.4955, 0.493, 0.6215], ["Si", 0.2959, 0.3361, 0.8891], ["O", 0.8851, 0.2833, 0.8709]]}, "definitions": "The barrier for holes is the channel's valence edge less the insulator's, and that for electrons is the insulator's conduction edge less the channel's. By our own rule, the glass's valence edge passes over one filled level for every 20 anions, which in oxides usually puts it 0.2 to 0.7 eV under the highest, and with nitrogen can put it further. Its conduction edge passes over up to as many empty levels that are spread over fewer than ten atoms.", "run_times": ["r²SCAN and HSE06 on the channel's crystal (4 atoms): 11 s on 16 vCPUs (Intel Xeon).", "melt, quench and vibrations of the glass with PET-MAD, 6 runs (116 atoms): 1,247 to 2,965 s each on 4 vCPUs (AMD EPYC, Intel Xeon).", "r²SCAN relaxation of the glass in the DFT code, 6 runs (116 atoms): 167 to 259 s each on 16 vCPUs (AMD EPYC, Intel Xeon).", "levels of the glass in the DFT code, once with HSE06 and twice with dielectric-dependent PBE0, 6 runs (116 atoms): 216 to 389 s each on 16 vCPUs (AMD EPYC, Intel Xeon).", "melt and quench of the insulator on the channel with PET-MAD, 10 runs (299 atoms): 785 to 2,115 s each on 16 vCPUs (AMD EPYC, Intel Xeon).", "r²SCAN relaxation of the stack in the DFT code, 10 runs (389 atoms): 312 to 669 s each on 16 vCPUs (AMD EPYC, Intel Xeon)."]}